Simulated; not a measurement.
{"formula": "CaGa4Se7", "space_group": "Pmn2_1", "property": "relaxed structure and formation energy", "method": {"name": "r²SCAN+rVV10", "program": "dft"}, "notes": ["A learned potential took the relaxation's first steps, and DFT finished it. No distortion of lower symmetry was looked for, except any that an order of spins or orbitals brings, so the crystal may be unstable against one.", "The hull is built from a list of measured and predicted phases of these elements, in the same method. Most of those were relaxed by a learned potential and then loosely by DFT, which in a few left the potential's cell as it was.", "A label such as Ga1 counts that element's sites, in the structure's order.", "The formation energy is relative to fcc Ca, α-Ga and trigonal Se.", "Our list of phases has no other structure of this formula, so none was compared.", "The gap in r²SCAN+rVV10 is typically 20 to 30% too narrow, by our tests."], "values": {"formation_energy_eV_per_atom": -0.917, "energy_above_hull_meV_per_atom": 56, "cohesive_energy_eV_per_atom": 3.69, "band_gap_eV": 2.35, "gap_is_direct": false, "least_direct_gap_eV": 2.38, "density_g_per_cm3": 4.55, "volume_Å3_per_atom": 26.53, "magnetic_order": "none", "dimensions_of_bonding": 3, "is_polar": true, "nearest_neighbours_Å": {"Ga–Se": 2.37, "Ca–Se": 2.89}, "neighbours": {"Ca": "5 Se (1 at 2.89 and 4 at 3.09 Å)", "Ga1 and Ga2": "4 Se at 2.37 to 2.47 Å [GaSe₄ tetrahedron, angles 101 to 127°]", "Se1, Se2 and Se3": "2 Ga at 2.37 to 2.40 Å (103 to 108° apart) and 1 Ca at 2.89 to 3.09 Å", "Se4": "3 Ga (1 at 2.44, 1 at 2.45 and 1 at 2.47 Å)"}, "shortest_distances_of_other_pairs_Å": {"Ca–Ga": 3.65, "Ga–Ga": 3.73}, "lowest_mixture_of_other_formulas": [{"formula": "CaGa2Se4", "space_group": "Fddd", "share_of_atoms": 0.583, "formation_energy_eV_per_atom": -1.172, "structure_is_from": "the Materials Project"}, {"formula": "Ga2Se3", "space_group": "Cc", "share_of_atoms": 0.417, "formation_energy_eV_per_atom": -0.694, "structure_is_from": "the Materials Project"}], "energy_above_that_mixture_meV_per_atom": 56}, "structure": {"cell": {"a": 15.539, "b": 6.484, "c": 6.319}, "sites": [["Ca", "2a", 0, 0.0787, 0], ["Ga", "4b", 0.1215, 0.6498, 0.2238], ["Ga", "4b", 0.2491, 0.8351, 0.7344], ["Se", "2a", 0, 0.8246, 0.3753], ["Se", "4b", 0.1125, 0.7144, 0.8504], ["Se", "4b", 0.1141, 0.2976, 0.3317], ["Se", "4b", 0.2441, 0.1964, 0.8458]], "relaxed_in": "r²SCAN+rVV10", "before_relaxation": {"source": "a calculated one from the Alexandria database", "space_group": "Pmn2_1", "cell": {"a": 15.833, "b": 6.653, "c": 6.495}, "sites": [["Ca", "2a", 0, 0.0715, 0], ["Ga", "4b", 0.122, 0.6493, 0.198], ["Ga", "4b", 0.2485, 0.8392, 0.7108], ["Se", "2a", 0, 0.8124, 0.3556], ["Se", "4b", 0.1119, 0.727, 0.8318], ["Se", "4b", 0.1157, 0.299, 0.3007], ["Se", "4b", 0.2462, 0.1951, 0.8256]]}}, "notes_on_the_results": {"notes": ["Through its 5 Se, Ca shares edges with 2 Ga, and corners with 6 Ga. Through its 4 Se, Ga1 shares an edge with 1 Ca, and corners with 1 Ca and 5 Ga (Ga–Se–Ga 103 to 108°). Through its 4 Se, Ga2 shares corners with 2 Ca and 6 Ga (Ga–Se–Ga 102 to 108°).", "No moments survive from a start with parallel spins.", "The band gap is indirect, from the zone-boundary point k = (0.5, 0, 0) to Γ. At their nearest, the two edges' k-points lie 0.20 Å⁻¹ apart. The least direct gap lies at Γ. Here k is in the reciprocal axes of the conventional cell."], "on_the_method": {"known_error": "On compounds with a large volume per atom in our tests, it missed measured formation enthalpies by 0.06 eV per atom and volumes by 1.7% on average. Its competing phases and elements may have used any of our builds. Put on one zero, their energies agreed within 0.13 meV per atom in nine of ten, but about one magnetic run in fifty ended in another state."}}, "run_times": {"relaxation_and_ground_state": ["The learned potential PET-MAD, first guess at the structure, which DFT may not use (24 atoms): 11 s on 4 vCPUs (Intel Xeon).", "r²SCAN+rVV10 single point, 2 runs (24 atoms): 12 s (18 k-points, spin-polarised) and 17 s (60 k-points) on 16 vCPUs (AMD EPYC).", "r²SCAN+rVV10 relaxation (24 atoms, 18 k-points, 7 steps): 15 s on 16 vCPUs (AMD EPYC).", "r²SCAN+rVV10 single point with band energies, 2 runs (24 atoms, 18 k-points): 10 s (bands at 12 k-points) and 24 s (bands at 36 k-points) on 16 vCPUs (AMD EPYC).", "Together these used 22 vCPU-minutes."]}}